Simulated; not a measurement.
{"formula": "LiCdCoF6", "space_group": "C2/c", "property": "magnetic ground state among collinear orders", "method": {"name": "r²SCAN+U (U = 2.3 eV on Co)", "program": "dft", "known_error": "On oxides and halides with a U in our tests, it told rightly whether a magnet has a net moment or is an antiferromagnet in 158 of 184, missed measured ordered moments by 0.3 μB on average, and gave an order to 10 of 11 that really have none. Its competing phases and elements may have used any of our builds. Put on one zero, their energies agreed within 0.13 meV per atom in nine of ten, but about one magnetic run in fifty ended in another state."}, "notes": ["The moments are spins alone, and a site's is that within a sphere whose radius is about 0.4 of its atom's shortest bond.", "A label such as F2 counts that element's sites, in the structure's order.", "In our tests on five chlorides and bromides, the gap in r²SCAN with a U was up to 1.5 eV too narrow. We have tested no fluoride, whose gap may be several eV too narrow.", "With a U, an order of the d orbitals can distort a crystal far more than it really does."], "caution": "Some of these results are doubtful; see the notes after them.", "values": {"magnetic_order": "antiferromagnetic", "kind_of_order_is_decided_in_this_method": true, "net_moment_μB_per_formula_unit": 0.0, "site_moments_μB": {"Co": [3.15, -3.15], "F2": [0.11, -0.11], "F3": [0.09, -0.09], "F1": [0.1, -0.1]}, "list_of_orders": [{"order": "the ground state's order (spins opposed in none of the Co–Co pairs at 5.07 Å and all at 5.62 Å)", "energy_meV_per_magnetic_atom": -1.7}, {"order": "spins opposed in 2/3 of the Co–Co pairs at 5.07 Å and 2/3 at 5.62 Å", "energy_meV_per_magnetic_atom": -1.1}, {"order": "spins opposed in none of the Co–Co pairs at 5.07 Å and half at 5.62 Å", "energy_meV_per_magnetic_atom": -0.9}, {"order": "spins opposed in 2/3 of the Co–Co pairs at 5.07 Å and 1/3 at 5.62 Å", "energy_meV_per_magnetic_atom": -0.4}, {"order": "parallel spins", "energy_meV_per_magnetic_atom": 0}]}, "structure": {"cell": {"a": 5.112, "b": 8.707, "c": 9.604, "beta": 90.04}, "sites": [["Li", "4e", 0, 0.3305, 0.25], ["Cd", "4a", 0, 0, 0], ["Co", "4e", 0, 0.6662, 0.25], ["F", "8f", 0.1451, 0.4938, 0.8618], ["F", "8f", 0.1698, 0.1846, 0.8625], ["F", "8f", 0.1853, 0.1737, 0.3622]], "relaxed_in": "r²SCAN+U (U = 2.3 eV on Co)", "starting_structure": "a calculated one from the Materials Project"}, "ground_state": {"method": "r²SCAN+U", "program": "dft", "energy_above_hull_meV_per_atom": 9}, "notes_on_the_results": {"notes": ["By their coarse meshes of k-points, the list's energies can be several meV off.", "The crystal's relaxation began in space group P-31c with 18 atoms in the primitive cell, and didn't keep that symmetry.", "Spins are parallel out to 5.11 Å, and opposed in all of the Co–Co pairs at 5.61 Å and in all at 5.63 Å. The spins form alternating (001) layers, 4.8 Å apart.", "This is the lowest state found from 11 collinear starts. The list's distances and energies, per Co, are from rougher runs with fewer k-points, on one structure close to the final one. With the two compared states relaxed and with the full k-points, this state lies 1.8 meV per Co below parallel spins.", "The electrons with a U may settle in several states, and this is the lowest that a search found in this cell. The orbitals with a U have less symmetry than the starting structure, and the atoms were free to follow."]}}